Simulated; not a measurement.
{"formula": "Y4ScRu5", "space_group": "P4/mmm", "property": "pair of antisites", "of": {"defect": "Sc and Y on each other's sites", "charge": 0}, "method": {"name": "r²SCAN supercell, relaxed in a fixed cell", "program": "dft", "known_error": "It wasn't checked against measurement; in our tests larger cells changed it by up to 0.52 eV, and may change it by more where the two atoms aren't neighbours or leave their sites."}, "notes": ["Two nearby atoms of unlike elements, from among Ru, Sc and Y, were exchanged in a supercell of 80 atoms that repeats every 9.5 Å, and all atoms were relaxed in the fixed cell.", "An element's sites are numbered in the order in which the structure lists them."], "structure": {"cell": {"a": 3.35, "c": 16.801}, "sites": [["Y", "2g", 0, 0, 0.1944], ["Y", "2g", 0, 0, 0.3981], ["Sc", "1a", 0, 0, 0], ["Ru", "1d", 0.5, 0.5, 0.5], ["Ru", "2h", 0.5, 0.5, 0.091], ["Ru", "2h", 0.5, 0.5, 0.2961]], "relaxed_in": "r²SCAN", "starting_structure": "a calculated one from the Alexandria database"}, "values": {"energy_to_exchange_two_nearby_atoms_eV": 0.01}, "ground_state": {"method": "r²SCAN", "program": "dft", "energy_above_hull_meV_per_atom": 46, "magnetic_order": "none"}, "notes_on_the_results": {"notes": ["The cheapest pair is Sc–Y2 (6.69 Å), whose exchange takes 0.01 eV.", "The mean distance to the atoms that were nearest to each site goes from 2.82 to 2.88 Å with Y on Sc's site (8 Ru) and from 2.92 to 2.87 Å with Sc on Y2's site (8 Ru).", "A learned potential (PET-OMat) gave DFT its first guesses, and found no other low minimum by pushing the atoms around this pair, leaving aside any in which it goes back. Also relaxed: Sc–Y2 (7.48 Å), 0.01 eV higher; Sc–Y1 (3.27 Å), 0.03 eV higher. Further pairs were relaxed only with that potential, which puts Ru2–Sc (2.82 Å), Ru2–Y1 (2.94 Å), Ru3–Y1 (2.92 Å) and 5 more higher, though it can misrank them."]}, "run_times": {"this_property": ["The learned potential PET-OMat, relaxations of a supercell with an antisite pair (80 atoms, 11 defect positions): 31 s on 16 vCPUs (Intel Xeon).", "r²SCAN relaxation in a fixed cell, 4 runs (80 atoms, 18 k-points): from 72 s to 1.8 min (both of those: 3 steps) on 16 vCPUs (Intel Xeon), summing to 6.2 min.", "r²SCAN single point, 9 runs (80 atoms): from 2.4 min (18 k-points, spin-polarised) to 7.0 min (100 k-points) on 16 vCPUs (Intel Xeon), summing to 38 min.", "r²SCAN single point, 2 runs (10 atoms): 13 s (144 k-points) and 28 s (800 k-points) on 4 vCPUs (Intel Xeon).", "Together these used 12 vCPU-hours.", "Its runs, timed or not, include those on the perfect crystal."]}}